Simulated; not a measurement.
{"formula": "ZnTi(SO4)3", "space_group": "R3c", "property": "piezoelectric response", "method": {"name": "r²SCAN, from the Berry phases and stresses of strained cells, the Born charges and the vibrations at Γ, at 0 K", "program": "dft", "known_error": "In our tests of r²SCAN on three crystals like wurtzite, d₃₃ was 2 to 20% from the measured one, and a soft crystal's coefficients, or those whose electrons' and atoms' parts largely cancel, can be much further off."}, "notes": ["The coefficients are the independent ones of one domain, in Voigt's notation, with x along a and y in the plane of a and b. e is for a held strain, and d for a free crystal. Both change sign in the inverted crystal.", "The remaining notes are on the crystal's structure and ground state.", "The gap in r²SCAN is typically 20 to 30% too narrow, by our tests."], "caution": "The crystal's structure or ground state is in some doubt; see the notes after the results.", "structure": {"cell": {"a": 8.233, "c": 23.544}, "sites": [["Zn", "6a", 0, 0, 0.0058], ["Ti", "6a", 0, 0, 0.2018], ["S", "18b", -0.0035, 0.2861, 0.1033], ["O", "18b", 0.0785, 0.2272, 0.0591], ["O", "18b", 0.0653, 0.2146, 0.7492], ["O", "18b", 0.1208, 0.4772, 0.1209], ["O", "18b", 0.1785, 0.4498, 0.8199]], "relaxed_in": "r²SCAN", "starting_structure": "a calculated one from the Materials Project"}, "values": {"largest_longitudinal_e_C_per_m2": 0.27, "largest_longitudinal_d_pC_per_N": 3.5, "largest_shear_d_pC_per_N": 6.3, "size_of_hydrostatic_d_pC_per_N": 1.1, "largest_longitudinal_g_mV_m_per_N": 31.0, "largest_thickness_coupling_k2_percent": 0.6, "largest_shear_thickness_coupling_k2_percent": 0.8, "largest_clamped_film_e31f_C_per_m2": 0.27, "largest_harvesting_figure_GPa": 0.65, "e_C_per_m2": {"e15": 0.14, "e22": 0.22, "e31": 0.02, "e33": -0.14}, "d_pC_per_N": {"d15": 1.1, "d22": 3.1, "d31": 2.2, "d33": -3.2}, "elastic_constants_GPa": {"C11": 96.5, "C12": 29.7, "C13": 77.4, "C33": 148, "C44": 55.4, "C14": -13.3}}, "ground_state": {"method": "r²SCAN", "program": "dft", "energy_above_hull_meV_per_atom": 0, "magnetic_order": "none"}, "notes_on_the_results": {"notes": ["The longitudinal e is largest in size along (x, y, z) = (0.00, 0.96, 0.30), at +0.27 C/m². Of that, −0.06 comes from the electrons with the atoms held, and +0.33 from the atoms' shifts, to which the vibration at 206 cm⁻¹ (58% O, 29% Ti and 11% S, by kinetic energy) gives +0.20.", "A plate's most nearly longitudinal thickness vibration has a coupling k² of up to 0.6%, with the plate's normal along (x, y, z) = (0.00, 1.00, 0.08). Along it, the static permittivity with the cell held is 12.5, and the stiffness against stretching is 102 GPa. A shear thickness vibration's k² is up to 0.8%, with the normal along (x, y, z) = (0.62, 0.70, 0.34). Its motion is along (x, y, z) = (0.86, −0.06, −0.51), with an e of 0.20 C/m² in size and a stiffness at zero field of 42.8 GPa. The static permittivity along that normal is 12.7.", "In a film that its substrate holds in the plane, the transverse coefficient e₃₁,f, which is the charge on its faces for a stretch in the plane, is up to 0.27 C/m² in size, with the film's normal along (x, y, z) = (0.00, 0.98, 0.21). With that normal, e₃₁,f is −0.27 C/m² for a stretch along (x, y, z) = (1.00, 0.00, 0.00), against −0.22 for one across that. Of the −0.27, +0.12 comes from the electrons with the atoms held, and −0.39 from the atoms' shifts, which follow the vibration at 206 cm⁻¹ (58% O, 29% Ti and 11% S, by kinetic energy). The harvesting figure e₃₁,f²/ε is up to 0.65 GPa, with the normal along (x, y, z) = (0.00, 0.98, 0.20), where the film's relative permittivity is 12.7.", "In size, the largest longitudinal d is 3.5 pC/N, along (x, y, z) = (0.00, 0.97, 0.24). The largest voltage coefficient g of a plate with electrodes on its faces, which is d over the free crystal's permittivity, both along its normal, is 31.0 mV m/N, along (x, y, z) = (0.00, 0.97, 0.22). The largest shear coefficient of any cut is 6.3 pC/N in size, with the field along a, and the shear in a plane that contains the field. The hydrostatic coefficient, which is the polarisation that an equal pressure on all sides gives, is 1.1 pC/N in size. For a field along the polar axis, in whichever sense gives the larger result, the least of the three principal strain coefficients is −2.2 pC/N.", "The remaining notes are on the crystal's structure and ground state.", "The crystal's relaxation moved far from the starting structure."]}, "run_times": {"this_property": ["r²SCAN DFPT Γ-point phonons, permittivity and Born charges with their ground state (34 atoms, 50 k-points, further k-points of its own for the field's response): 4.0 min on 16 vCPUs (Intel Xeon).", "r²SCAN single point with Berry-phase polarisation, 5 runs (34 atoms, 3×3×3 k-mesh): 33 to 50 s each on 4 vCPUs (Intel Xeon), summing to 3.9 min.", "Together these used 79 vCPU-minutes."]}}